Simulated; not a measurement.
{"formula": "CaMgSnO4", "space_group": "Imma", "property": "Bader charges", "method": {"name": "r²SCAN, with Bader's analysis of the density", "program": "our DFT code", "known_error": "In our tests on over 100 crystals, our DFT code's and VASP's mean charges of an element differed by 0.01 e in the median, and by about 0.3 e at most, in perchlorates, where our DFT code's match a calculation with all the electrons."}, "notes": ["Sites are numbered by element in the order of the structure's list, and are given only where an element's atoms differ by 0.05 e or more.", "A Bader charge is not an oxidation state: in a salt it's usually smaller, and in an alloy it also counts how the atoms share the space.", "Our own script averages the atoms' charges, and gives any maximum of the density on a bond between two like atoms of a non-metal or metalloid to those atoms.", "The values leave out spin–orbit coupling.", "The remaining notes are on the crystal's structure and ground state.", "The gap in r²SCAN is typically 20 to 30% too narrow, by our tests."], "values": {"mean_charges_e": {"Ca": 1.57, "Mg": 1.76, "Sn": 2.51, "O": -1.46}, "charges_of_unlike_sites_e": {"O1": -1.49, "O2": -1.43}, "mean_basin_volumes_Å3": {"Ca": 13.3, "Mg": 4.9, "Sn": 10.2, "O": 15.8}}, "structure": {"cell": {"a": 6.365, "b": 6.393, "c": 9.001}, "sites": [["Ca", "4e", 0, 0.25, 0.6356], ["Mg", "4c", 0.25, 0.25, 0.25], ["Sn", "4a", 0, 0, 0], ["O", "8h", 0, 0.0309, 0.2253], ["O", "8i", 0.2171, 0.25, 0.0088]], "relaxed_in": "r²SCAN", "starting_structure": "a calculated one from the Alexandria database"}, "ground_state": {"method": "r²SCAN", "program": "our DFT code", "energy_above_hull_meV_per_atom": 68, "magnetic_order": "none"}, "run_times": {"this_property": ["Our DFT code, r²SCAN single point with Bader charges (14 atoms, 192 k-points): 18 s on 4 vCPUs (AMD EPYC)."]}}